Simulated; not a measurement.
{"formula": "Ge3As2P", "space_group": "C2/m", "property": "band gap under pressure", "method": {"name": "r²SCAN+rVV10, from cells of slightly less and more volume with the shape and atoms relaxed, at 0 K", "program": "dft", "known_error": "In our tests of r²SCAN on nine mostly stiff crystals without moments, the gap's dE/d ln V was on average 1.0 eV from the measured one and its dE/dP 7 meV per GPa, though a soft crystal's error per GPa can be many times that."}, "notes": ["Its molecules, chains or layers are only weakly bound to one another, so the modulus, and any slope per GPa, is rough."], "caution": "The crystal's structure or ground state is in some doubt; see the notes after the results.", "structure": {"cell": {"a": 15.944, "b": 3.728, "c": 9.529, "beta": 103.16}, "sites": [["Ge", "4i", 0.0679, 0, 0.092], ["Ge", "4i", 0.2611, 0, 0.715], ["Ge", "4i", 0.3711, 0, 0.5727], ["As", "4i", 0.033, 0, 0.3334], ["As", "4i", 0.34, 0, 0.309], ["P", "4i", 0.348, 0, 0.9483]], "relaxed_in": "r²SCAN+rVV10", "starting_structure": "a calculated one from the Open Quantum Materials Database"}, "values": {"gap_slope_with_pressure_meV_per_GPa": -209, "gap_slope_with_log_volume_eV": 4.51, "least_direct_gap_slope_with_log_volume_eV": 4.49, "hydrostatic_bulk_modulus_GPa": 21.5}, "ground_state": {"method": "r²SCAN+rVV10", "program": "dft", "energy_above_hull_meV_per_atom": 3, "band_gap_eV": 0.86, "magnetic_order": "none"}, "notes_on_the_results": {"notes": ["With 2% less and more volume (steps of 0.02 in ln V), and the shape and atoms relaxed, the pressure changes by +0.47 and −0.39 GPa, which is a bulk modulus of 21.5 GPa. Each 1% of volume changes a by 0.71%, b by 0.03% and c by 0.47%, and the angles too.", "The r²SCAN+rVV10 gap changes by −87 meV when squeezed and by +94 meV when stretched, so dE/d ln V is 4.51 eV and dE/dP is −209.5 meV per GPa.", "The gap stays direct, so the least direct gap has nearly the same slope.", "The remaining notes are on the crystal's structure and ground state.", "At its size, the gap in r²SCAN+rVV10 is typically 20 to 40% too narrow, by our tests, and can be under half the real one."]}, "run_times": {"this_property": ["r²SCAN+rVV10 relaxation in a fixed cell, 7 runs (12 atoms, 144 k-points): from 8 s (4 steps) to 32 s (5 steps) on 16 vCPUs, summing to 2.0 min.", "r²SCAN+rVV10 single point with band energies, 3 runs (12 atoms): from 5 s (108 k-points, bands at 62 k-points) to 15 s (96 k-points, bands at 62 k-points) on 16 vCPUs, summing to 26 s.", "Together these used 40 vCPU-minutes."]}}